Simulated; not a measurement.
{"formula": "K2EuF6", "space_group": "Immm", "property": "magnetic ordering temperature, exchange couplings and magnons", "method": {"name": "r²SCAN+U (U = 5.4 eV on Eu) linear response, with a classical Monte Carlo", "program": "The DFT code and UppASD 6.0.2", "known_error": "Our tests had too few crystals with such spins to give its error."}, "notes": ["These values belong to the calculated collinear order, which may well not be the real one, and another order would have others.", "In our tests on weakly coupled magnets, this response put near neighbours' couplings up to 4 meV too far in favour of the calculated order, which can be more than europium's whole coupling in a salt.", "The spins are turned slightly, with all the electrons free to relax, and the energy is mapped on E = −Σ J e·e over pairs of unit vectors, so a positive J favours parallel spins.", "The response is on a k-mesh of 576 points, with 102 empty bands and a smearing of 0.1 eV.", "The Curie–Weiss temperature is much rougher than an ordering temperature, and can have the wrong sign where couplings compete.", "An element's sites are numbered as they come in the structure.", "The remaining notes are on the crystal's structure and ground state.", "r²SCAN puts Eu's filled 4f levels too high, which narrows the gap of a compound of divalent Eu or closes it, and its volume can be 5% too small. It also binds trivalent Eu too weakly, by about 0.6 eV for each Eu atom beyond its usual error, in our test against measurement.", "Beside the open 4f shell of trivalent Ce, Eu or Yb, the gap in r²SCAN usually opens at the 4f levels, and was 4 to 8 times too narrow in our tests on five oxides.", "r²SCAN can choose the wrong magnetic order, or give one to a crystal that really has none."], "caution": "The crystal's structure or ground state is in some doubt; see the notes after the results.", "structure": {"cell": {"a": 4.033, "b": 6.112, "c": 12.105}, "sites": [["K", "4i", 0, 0, 0.3354], ["Eu", "2a", 0, 0, 0], ["F", "4h", 0, 0.2986, 0.5], ["F", "8l", 0, 0.2203, 0.1411]], "relaxed_in": "r²SCAN", "starting_structure": "a guess, made by putting other elements into another crystal's structure, and relaxing or resizing it with learned potentials"}, "values": {"curie_temperature_K": null}, "ground_state": {"method": "r²SCAN", "program": "dft", "energy_above_hull_meV_per_atom": 0, "magnetic_order": "ferromagnetic", "kind_of_order_is_decided_in_this_method": false}, "notes_on_the_results": {"notes": ["None of the figures below is given as a value, since its Eu has the moment of the trivalent ion, whose real orbital moment cancels its spin, so that the real crystal may lack the model's spins on Eu.", "Since this calculation closes the gap, none of the figures below is given as a value.", "In this calculation it is a metal, although the ground state has a gap, so what follows are a metal's couplings and may be far from the insulator's. Its spins are Eu 5.00 μB, with what they induce around them. The moments on F1 (0.17 μB) and F2 (0.16 μB) count as induced, and not as spins.", "The chief couplings in meV, each with the first atom's number of such neighbours: Eu–Eu +6.53 (2 at 4.03 Å), +0.18 (2 at 6.11 Å), +0.58 (8 at 7.07 Å), +0.16 (4 at 7.32 Å), +1.29 (2 at 8.07 Å), +0.27 (8 at 9.09 Å).", "All of one atom's couplings add up to: Eu +23.2 meV. The model fades them out between 7 and 14 Å, and each sum is of the faded ones, though the chief couplings are given whole.", "In the model this order is stable against every small turn, so no spiral, canting or other order lies lower.", "In a classical Monte Carlo (UppASD) it orders at 63 K, against 90 K in mean field. The Curie–Weiss temperature is +90 K.", "Magnons, by UppASD's linear spin-wave theory without anisotropy: their band is 14 meV wide, and the stiffness D of ħω = Dq² is 46 meV Å², the geometric mean of three principal values that run from 21 to 99. That is an exchange stiffness A of 0.62 pJ/m. The higher magnons would be broadened by the electrons' spin flips.", "The remaining notes are on the crystal's structure and ground state.", "Learned potentials relaxed some other structures of this formula and put them higher, and DFT didn't calculate them, so one may still be lower.", "Its Eu has a moment of about 6 μB, which marks it as trivalent, or nearly so. The real trivalent ion has no moment in its ground state, since its orbital moment, which is left out here, cancels its spin. r²SCAN also puts its one empty majority-spin 4f level at or just above the Fermi level, which closes any real gap or makes it far too narrow.", "The magnetic order is undecided, since the lowest states are too close to rank with confidence."]}, "run_times": {"this_property": ["r²SCAN+U single point (9 atoms, 120 k-points, spin-polarised, light settings): 21 s on 4 vCPUs (Intel Xeon).", "r²SCAN+U single point with exchange couplings (9 atoms, 576 k-points, spin-polarised): 13 min on 16 vCPUs (Intel Xeon).", "UppASD, classical Heisenberg Monte Carlo temperature scan with the model's ground state and spin waves (1 spin and 38 couplings per cell, supercells of some thousands of spins): 36 s on 16 vCPUs (AMD EPYC).", "Together these used 3.6 vCPU-hours."]}}